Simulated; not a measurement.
{"formula": "Fr3CoF6", "space_group": "P-1", "property": "effective masses", "method": {"name": "r²SCAN+U without spin–orbit coupling or phonons, as the bare bands' conductivity masses, averaged over each edge's carriers at 300 K", "program": "The DFT code and BoltzTraP2 26.3.1"}, "notes": ["A carrier's mass is the harmonic mean over directions.", "The distance to the next band is the least at one k-point, among the states within 0.1 eV of the edge.", "Spin–orbit coupling on its heavy atoms can change the masses markedly.", "The moments are held in their order, which a real crystal may have lost at 300 K. Another order, even of nearly the same energy, can halve or double a heavy mass.", "Values are capped at 50 mₑ. A heavier mass is only rough, and the interpolation's noise can make it far too light.", "These masses can depend strongly on the U, and with the same U two codes differed by a quarter in one of our tests. Real carriers in such a crystal may hop as small polarons, which are left out.", "The remaining notes are on the crystal's structure and ground state.", "Nearly all the compounds of Fr from which the hull is built are copies of like elements' compounds, so a missing competing phase is likelier than usual.", "In our tests on five chlorides and bromides, the gap in r²SCAN with a U was up to 1.5 eV too narrow. We have tested no fluoride, whose gap may be several eV too narrow.", "r²SCAN+U can choose the wrong magnetic order, or give one to a crystal that really has none.", "With a U, an order of the d orbitals can distort a crystal far more than it really does."], "caution": "Some of these results are doubtful; see the notes after them.", "values": {"electron_mass_mₑ": "over 50", "electron_masses_by_direction_mₑ": {"at 13° from a": "over 50", "at 17° from [1−10]": "over 50", "normal to the ab plane": "over 50"}, "electron_density_of_states_mass_mₑ": 23, "effective_density_of_conduction_states_at_300_K_per_cm3": 2.7e+21, "distance_to_the_next_conduction_band_of_its_spin_eV": 0.17, "hole_mass_mₑ": 21, "hole_masses_by_direction_mₑ": {"at 3° from a": 9.7, "at 26° from [1−1−1]": 30, "at 10° from the normal to the ab plane": "over 50"}, "hole_density_of_states_mass_mₑ": 12, "effective_density_of_valence_states_at_300_K_per_cm3": 1e+21, "distance_to_the_next_valence_band_of_its_spin_eV": 0.0}, "structure": {"cell": {"a": 6.636, "b": 6.681, "c": 6.842, "alpha": 61.03, "beta": 61.92, "gamma": 60.67}, "sites": [["Fr", "1a", 0, 0, 0], ["Fr", "2i", 0.251, 0.2445, 0.2621], ["Co", "1h", 0.5, 0.5, 0.5], ["F", "2i", 0.2625, 0.3387, 0.6621], ["F", "2i", 0.2834, 0.7405, 0.6614], ["F", "2i", 0.3647, 0.7042, 0.2484]], "relaxed_in": "r²SCAN+U (U = 2.3 eV on Co)", "starting_structure": "a guess, made by putting other elements into another crystal's structure, with its cell estimated from like compounds, by learned potentials and a fit to DFT's volumes"}, "ground_state": {"method": "r²SCAN+U", "program": "dft", "energy_above_hull_meV_per_atom": 0, "magnetic_order": "antiferromagnetic"}, "notes_on_the_results": {"notes": ["Electrons: 210 mₑ at 13° from a, 380 at 17° from [1−10] and 6000 normal to the ab plane, with a harmonic mean of 400. Their density-of-states mass, with all bands and valleys, is 22.5 mₑ. At the edge's own wavevector, the next band of its spin lies 0.20 eV higher. Among the states within 0.1 eV of the edge, that vertical distance falls to about 0.17 eV.", "Holes: 9.65 mₑ at 3° from a, 30.0 at 26° from [1−1−1] and 140 at 10° from the normal to the ab plane, with a harmonic mean of 20.8. Their density-of-states mass, with all bands and valleys, is 11.9 mₑ. At the edge's own wavevector, the next band of its spin lies 0.10 eV lower. Among the states within 0.1 eV of the edge, that vertical distance falls to zero.", "The magnetic cell is twice as large as the crystal's primitive cell. That folds the bands, so the next band can be the same one, brought from another wavevector.", "A check of the slopes at some points suggests that the interpolation makes the holes about 10% too heavy.", "The remaining notes are on the crystal's structure and ground state.", "The crystal's relaxation began in space group C2/m with 10 atoms in the primitive cell, and didn't keep that symmetry."], "on_the_method": {"known_error": "We have no test on magnets or on bands as narrow as its electrons' and holes', whose masses depend strongly on the functional and the U, and whose real carriers often hop as small polarons."}}, "run_times": {"this_property": ["r²SCAN+U single point with band energies, 4 runs (20 atoms, 108 k-points, spin-polarised): from 2.4 min (bands at 64 k-points) to 4.5 min (bands at 320 k-points) on 16 vCPUs (Intel Xeon), summing to 14 min.", "BoltzTraP2, band interpolation and Boltzmann transport (20 atoms, 10 bands, 110 irreducible k-points): 4 s on 4 vCPUs (Intel Xeon).", "Together these used 3.8 vCPU-hours."]}}